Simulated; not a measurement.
{"formula": "Ba4N", "space_group": "P-1", "property": "electric field gradients and quadrupole couplings", "method": {"name": "r²SCAN+rVV10", "program": "dft", "known_error": "In our tests on 74 crystals, none a known magnet or with a U, 83 quadrupole couplings lay typically 10% from the measured ones, but small ones can be far off, and in four salts with nearly degenerate d orbitals Fe's Mössbauer splittings were mostly 1.6 to 3 times too large."}, "notes": ["The gradients are for atoms at rest. Vzz is the tensor's principal value of largest size. A coupling is the size of eQVzz/h, for the isotope's tabulated quadrupole moment Q (Stone, IAEA, INDC(NDS)-0833, 2021). A site's number counts its element's sites in the structure's order.", "The gradients are those of the magnetic state, whose order, uneven filling of the orbitals or slight distortion can give a site a gradient or an asymmetry that the structure's symmetry forbids. Where it makes a site's atoms differ, the largest is given. An NQR line leaves out the hyperfine field of that order, which would split it."], "caution": "The crystal's structure or ground state is in some doubt; see the notes after the results.", "values": {"sites": {"Ba1": {"Vzz_1e21_V_per_m2": -18.6, "asymmetry": 0.23, "isotope": "137Ba", "quadrupole_coupling_size_MHz": 106, "highest_NQR_line_MHz": 53.5}, "Ba2": {"Vzz_1e21_V_per_m2": 10.2, "asymmetry": 0.56, "isotope": "137Ba", "quadrupole_coupling_size_MHz": 58.4, "highest_NQR_line_MHz": 30.7}, "Ba3": {"Vzz_1e21_V_per_m2": 12.6, "asymmetry": 0.17, "isotope": "137Ba", "quadrupole_coupling_size_MHz": 71.7, "highest_NQR_line_MHz": 36.0}, "Ba4": {"Vzz_1e21_V_per_m2": -4.1, "asymmetry": 0.57, "isotope": "137Ba", "quadrupole_coupling_size_MHz": 23.4, "highest_NQR_line_MHz": 12.3}, "N": {"Vzz_1e21_V_per_m2": -1.71, "asymmetry": 0.78, "Vzz_axis": "at 19° to its shortest bond (to Ba)", "isotope": "14N", "quadrupole_coupling_size_MHz": 0.843, "highest_NQR_line_MHz": 0.796}}}, "structure": {"cell": {"a": 6.93, "b": 7.509, "c": 10.748, "alpha": 107.61, "beta": 92.43, "gamma": 113.06}, "sites": [["Ba", "2i", 0.1132, 0.2283, 0.2086], ["Ba", "2i", 0.133, 0.1911, 0.6522], ["Ba", "2i", 0.292, 0.6784, 0.5502], ["Ba", "2i", 0.3601, 0.7286, 0.0469], ["N", "2i", 0.0396, 0.2525, 0.4413]], "relaxed_in": "r²SCAN+rVV10", "starting_structure": "a calculated one from the Alexandria database"}, "ground_state": {"method": "r²SCAN+rVV10", "program": "dft", "energy_above_hull_meV_per_atom": 45, "magnetic_order": "antiferromagnetic"}, "notes_on_the_results": {"notes": ["By Löwdin's projections, N's p orbital along the axis of Vzz holds 1.40 electrons, and the two across it 1.36 each on average. These counts move charge from anions to cations, so they compare only between sites with like neighbours, and to about 0.03 electron. In our tests an imbalance of under 0.2 electron followed the gradient poorly.", "At Ba1, Ba2, Ba3 and Ba4, a coarser mesh of k-points may change the gradient by up to a quarter, or by 0.04 × 10²¹ V/m² where it is small.", "The remaining notes are on the crystal's structure and ground state.", "The crystal's relaxation began in space group C2/m with 10 atoms in the primitive cell, and didn't keep that symmetry.", "DFT often gives a metal weak moments that the real one lacks, so this one's may not be real.", "The pattern of the opposed spins is in doubt, since the order that was lowest in rougher runs seems to lack a change of structure by which the ground state gained."]}, "run_times": {"this_property": ["r²SCAN+rVV10 single point with electric field gradients, 2 runs (20 atoms, spin-polarised): 7.3 min (112 k-points) and 14 min (240 k-points) on 16 vCPUs.", "r²SCAN+rVV10 single point (20 atoms, 112 k-points, spin-polarised): 6.8 min on 16 vCPUs (Intel Xeon).", "Together these used 7.5 vCPU-hours."]}}